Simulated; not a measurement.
{"formula": "Li3CuI4", "space_group": "I-42m", "property": "electric field gradients and quadrupole couplings", "method": {"name": "r²SCAN+rVV10", "program": "dft", "known_error": "In our tests on 74 crystals, 83 quadrupole couplings of various elements lay typically 10% from the measured ones, and within 25% four times in five, though small ones can be far off."}, "notes": ["The gradients are for atoms at rest. Vzz is the tensor's principal value of largest size. A coupling is the size of eQVzz/h, for the isotope's tabulated quadrupole moment Q (Stone, IAEA, INDC(NDS)-0833, 2021). A site's number counts its element's sites in the structure's order.", "Spin–orbit coupling is left out, which can move the gradients at and beside I. In our tests it moved some heavy elements' by next to nothing, and Bi's in Bi₂Se₃ by over half.", "The remaining notes are on the crystal's structure and ground state.", "r²SCAN binds monovalent Cu in halides too weakly against divalent Cu and the metal, by 0.3 to 0.5 eV for each Cu atom in our tests against measurement. So it makes the real CuCl, CuBr and CuI unstable, and halides with less Cu too stable.", "r²SCAN+rVV10 puts Cu's and Ag's filled d levels too high, so such a compound's gap is typically 1 to 2 eV too narrow, and can close.", "With spin–orbit coupling a gap in r²SCAN+rVV10 is usually too narrow, so it needn't be nearer the real one than the gap without."], "values": {"sites": {"Li1": {"Vzz_1e21_V_per_m2": 0.019, "asymmetry": 0.0, "isotope": "7Li", "quadrupole_coupling_size_MHz": 0.018, "highest_NQR_line_MHz": 0.009}, "Li2": {"Vzz_1e21_V_per_m2": -0.008, "asymmetry": 0.0, "isotope": "7Li", "quadrupole_coupling_size_MHz": 0.0074, "highest_NQR_line_MHz": 0.0037}, "Cu": {"Vzz_1e21_V_per_m2": 0.024, "asymmetry": 0.0, "Vzz_axis": "along c", "isotope": "63Cu", "quadrupole_coupling_size_MHz": 0.129, "highest_NQR_line_MHz": 0.064}, "I": {"Vzz_1e21_V_per_m2": 13.1, "asymmetry": 0.07, "isotope": "127I", "quadrupole_coupling_size_MHz": 217, "highest_NQR_line_MHz": 65.2}}}, "structure": {"cell": {"a": 6.257, "c": 12.467}, "sites": [["Li", "2a", 0, 0, 0], ["Li", "4d", 0, 0.5, 0.25], ["Cu", "2b", 0, 0, 0.5], ["I", "8i", 0.2411, 0.2411, 0.3786]], "relaxed_in": "r²SCAN+rVV10", "starting_structure": "a calculated one from the Alexandria database"}, "ground_state": {"method": "r²SCAN+rVV10", "program": "dft", "energy_above_hull_meV_per_atom": 20, "magnetic_order": "none"}, "notes_on_the_results": {"notes": ["By Löwdin's projections, Cu's d orbitals hold 9.93 electrons, and dxy + dx²−y² − (dxz + dyz)/2 − dz² is 0.00, with z along the axis of Vzz. These counts move charge from anions to cations, so they compare only between sites with like neighbours, and to about 0.03 electron. A positive imbalance makes Vzz more positive, but uneven p orbitals, which aren't counted, often outweigh it."]}, "run_times": {"this_property": ["r²SCAN+rVV10 single point with electric field gradients (8 atoms, 147 k-points): 14 s on 4 vCPUs (AMD EPYC).", "r²SCAN+rVV10 single point (8 atoms, 147 k-points): 15 s on 4 vCPUs (AMD EPYC).", "Together these used 1.9 vCPU-minutes."]}}